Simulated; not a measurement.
{"material": "amorphous Hf₇₄La₁₇Si₉ oxide", "nominal_atomic_percent": {"Hf": 25.39, "La": 5.83, "O": 65.69, "Si": 3.09}, "how_its_cells_were_made": "The learned potential PET-MAD-S 1.6 cooled 6 melts of about 101 atoms (starting temperature 4300 to 4500 K) at 94 to 99 K/ps, with its pressure corrected to DFT's, to 45% of their starting temperature, and then to 300 K in a few ps. VASP, in r²SCAN+rVV10 without spin, then relaxed each glass's atoms and volume at 0 K. Springs kept the hot anions from pairing. So fast a quench leaves more disorder than a real glass has, and the composition may really crystallise or unmix.", "cell": "Number 4 of 6. One cell's values scatter about the glass's.", "atoms_in_the_cell": {"Hf": 26, "La": 6, "O": 67, "Si": 3}, "structure": {"method": "A learned potential's quench, last relaxed in r²SCAN+rVV10 by our DFT code.", "cubic_cell_side_angstrom": 10.864, "positions_angstrom": {"Hf": [[7.04, 4.5, 1.87], [6.5, 7.31, 7.45], [0.29, 3.58, 9.65], [0.56, 0.31, 10.15], [8.24, 1.39, 0.03], [3.18, 3.72, 4.58], [9.68, 5.99, 0.35], [5.63, 10.37, 0.42], [0.83, 9.09, 7.38], [8.14, 9.24, 5.39], [10.85, 3.51, 5.53], [7.13, 4.55, 9.45], [3.8, 9.4, 8.66], [2.52, 1.01, 2.42], [0.72, 8.04, 2.04], [9.1, 6.3, 4.11], [8.7, 9.5, 2.05], [5.88, 7.17, 0.28], [2.31, 1.31, 7.35], [5.63, 6.59, 4.11], [2.28, 6.2, 9.99], [9.89, 5.83, 7.79], [0.14, 10.81, 4.44], [8.68, 9.02, 9.71], [6.83, 4.36, 6.09], [0.54, 3.53, 2.46]], "La": [[1.89, 6.7, 5.22], [8.24, 1.89, 3.72], [6.02, 1.19, 7.8], [3.85, 2.72, 10.78], [4.17, 9.91, 4.99], [9.41, 1.19, 7.45]], "O": [[3.2, 4.73, 6.47], [2.21, 9.12, 0.97], [7.2, 5.12, 4.16], [10.27, 9.97, 8.74], [1.97, 10.43, 8.75], [8.79, 10.58, 3.88], [10.12, 9.4, 5.76], [1.86, 2.59, 5.83], [0.44, 1.58, 2.94], [7.67, 10.83, 6.58], [8.31, 8.1, 3.47], [2.58, 3.12, 2.45], [0.93, 0.14, 6.44], [4.99, 8.78, 10.12], [5.67, 3.98, 7.82], [8.08, 7.25, 5.82], [0.69, 5.48, 8.93], [10.61, 4.1, 0.76], [10.12, 1.63, 5.29], [8.86, 5.61, 2.21], [1.14, 1.86, 8.86], [5.83, 4.01, 0.21], [4.88, 8.88, 1.78], [5.03, 8.65, 7.3], [5.62, 6.07, 6.08], [9.23, 4.61, 9.6], [2.09, 10.53, 3.84], [9.43, 7.16, 9.42], [0.11, 6.98, 3.65], [0.89, 6.51, 0.67], [7.81, 8.68, 8.0], [9.75, 8.01, 1.01], [4.64, 0.4, 9.68], [7.81, 5.37, 7.6], [10.44, 3.58, 7.53], [4.31, 0.74, 1.47], [8.21, 2.86, 1.42], [3.76, 1.67, 4.06], [9.97, 1.81, 9.97], [3.92, 5.54, 4.07], [2.37, 7.92, 8.89], [9.59, 10.55, 0.33], [2.72, 7.77, 3.01], [7.55, 5.78, 0.21], [1.32, 4.5, 4.22], [3.76, 5.27, 9.0], [5.18, 3.17, 5.36], [7.3, 0.22, 1.56], [7.29, 10.79, 9.75], [2.06, 4.05, 10.52], [9.97, 5.36, 5.75], [7.29, 8.66, 0.49], [2.4, 8.74, 6.16], [6.1, 6.48, 9.23], [10.7, 9.69, 2.68], [3.72, 6.9, 0.59], [7.87, 2.73, 6.14], [9.84, 3.74, 3.73], [7.4, 2.49, 9.34], [1.73, 1.19, 0.57], [5.99, 2.94, 2.95], [6.11, 0.74, 4.53], [3.62, 2.72, 8.2], [0.26, 7.24, 7.03], [5.9, 8.48, 4.65], [5.91, 6.24, 2.13], [3.97, 0.2, 7.05]], "Si": [[3.42, 8.2, 1.59], [5.34, 2.05, 4.13], [4.01, 4.27, 7.79]]}}, "density": {"method": "The volume that VASP's r²SCAN+rVV10 gave after the learned potential's quench.", "known_error": "It was 4% from the measured density (root mean square) in 45 oxide glasses and dense films.", "g_per_cm3": 8.59}, "thermal_conductivity": {"method": "Calculated by the harmonic theory of Allen and Feldman, in r²SCAN+rVV10 without spin, by our plane-wave PAW DFT code. That relaxed the cell's atoms again at its volume, to 0.003 eV/Å, and found its force constants by perturbation theory, at 500 eV and Γ. They were interpolated to 4×4×4 wavevectors, with the long-ranged forces of the Born charges. A mode's diffusivity sums its couplings to the others by the heat flux, and we gave that sum's delta function a Gaussian's standard deviation of 1.1 meV, which is four spacings of the lower half of the modes. The modes have Bose–Einstein statistics, and the structure is frozen at every temperature. Anharmonicity, the long free paths of sound waves, any electrons' heat and a film's interfaces are left out.", "known_error": "It usually reads low, and it failed its check on films. For about 55 bulk oxide glasses at room temperature, it gave a median 0.8 of the measured value, and 0.65 to 1.1 for eight in ten. About a quarter of those were measured as diffusivities, which we multiplied by our own heat capacities. For 19 oxide and nitride films the median was 0.8 too, but that range was 0.5 to 1.6, and it predicted the changes between one laboratory's films no better than assuming none. In–Zn and In–Ga–Zn oxides read 0.45 to 0.75, and no oxide of Hf or Zr could be checked. Other temperatures are nearly unchecked, and the cold values can be much lower still, as Si₃N₄'s was at 100 K.", "cautions": ["Some of these results are doubtful; see the notes after them."], "at_300_k_w_per_m_k": 0.86, "along_x_y_and_z_at_300_k_w_per_m_k": [0.839, 0.862, 0.878], "by_temperature_w_per_m_k": {"100 K": 0.446, "150 K": 0.602, "200 K": 0.718, "250 K": 0.801, "300 K": 0.86, "400 K": 0.932, "500 K": 0.973, "600 K": 0.997}, "notes_on_the_results": {"cautions": ["In this cell, some interpolated modes away from Γ are imaginary, and are left out."]}}, "dielectric_response": {"method": "Perturbation theory in r²SCAN+rVV10 by our DFT code, on a shifted 2×2×2 mesh, with the ions' part from the harmonic modes at Γ. One soft mode can dominate that part in a cell.", "known_error": "These weren't themselves checked against measurements. In 356 oxide cells both constants were a median 2% above those of a method in VASP, whose static constant erred by about 25% against measured oxides. That one was 1.6 to 1.8 times too high for five of nine films with much La or Zr, and only 0.4 to 0.6 of the four highest measured constants, those of Nb₂O₅, SrTa₂O₆, LaLuO₃ and a bismuth borate.", "electronic_dielectric_constant": 4.3, "static_dielectric_constant": 23.4, "mean_born_charges_e": {"Hf": 4.97, "La": 4.3, "O": -2.46, "Si": 3.32}}, "run_times": ["r²SCAN+rVV10 relaxation, perturbation theory with a field and Allen–Feldman sums in our DFT code (102 atoms): 889 s on 16 vCPUs (AMD EPYC)."]}